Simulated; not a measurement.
{"formula": "Ag2Zr3OF12", "space_group": "R-3m", "property": "refractive index and optical absorption", "method": {"name": "r²SCAN by independent particles, moved to HSE06's gap, without excitons, local fields, phonons or spin–orbit coupling", "program": "dft", "known_error": "In our tests on 54 crystals with direct gaps over 1.2 eV, it missed the refractive index measured below the gap by 3% on average, while Abbe numbers were about a quarter too high, and absorption near the edge was often only half the measured."}, "notes": ["The remaining notes are on the crystal's structure and ground state.", "r²SCAN puts Cu's and Ag's filled d levels too high, so such a compound's gap is typically 1 to 2 eV too narrow, and can close."], "caution": "Some of these results are doubtful; see the notes after them.", "values": {"refractive_index_at_long_wavelengths": 1.67, "electronic_permittivity": 2.78, "refractive_index_at_589_nm": 1.68, "refractive_index_at_589_nm_by_polarisation": {"across c": 1.68, "along c": 1.7}, "birefringence_at_long_wavelengths": 0.022, "birefringence_at_589_nm": 0.023, "abbe_number": 63, "onset_of_direct_absorption_at_1_per_μm_eV": 5.65, "onset_above_band_gap_eV": 0.52, "onset_of_direct_absorption_at_10_per_μm_eV": 7.69, "direct_absorption_at_589_nm_per_μm": 0, "efficiency_of_an_ideal_solar_cell_0.5_μm_thick_by_direct_absorption_percent": 0.0}, "structure": {"cell": {"a": 7.655, "c": 26.946}, "sites": [["Ag", "3a", 0, 0, 0], ["Ag", "3b", 0, 0, 0.5], ["Ag", "6c", 0, 0, 0.1328], ["Zr", "18h", 0.1515, 0.8485, 0.2665], ["O", "6c", 0, 0, 0.2831], ["F", "18f", 0.3466, 0, 0], ["F", "18h", 0.1119, 0.8881, 0.5868], ["F", "18h", 0.1425, 0.8575, 0.1931], ["F", "18h", 0.1605, 0.8395, 0.9179]], "relaxed_in": "r²SCAN", "starting_structure": "a guess, made by putting other elements into another crystal's structure, and relaxing or resizing it with learned potentials"}, "ground_state": {"method": "r²SCAN", "program": "dft", "energy_above_hull_meV_per_atom": 0, "magnetic_order": "none"}, "notes_on_the_results": {"notes": ["Every transition is moved up by 1.59 eV, which makes the least direct gap 5.18 eV, as in HSE06. The band gap in HSE06 is 5.13 eV, and without phonons nothing is absorbed between the two.", "The transition across r²SCAN's least direct gap, at Γ, is forbidden or nearly so: its Kane energy 2|p|²/m is under 0.01 eV. The first transition at that point whose mean Kane energy is 1 eV or more lies 2.38 eV higher.", "Direct absorption that is under 1 per μm, but can still matter in a thick piece, begins at the least direct gap of 5.18 eV.", "Some polarisation reaches 1 per μm at 5.63 eV, and at 5.91 eV all of them do, a spread of 0.29 eV. By axis, it is first reached at 5.63 eV across c and 5.84 eV along c. In between, the strongest absorption falls back to 0.23 per μm, at 5.77 eV.", "Up to 12 eV, the mean ε₂, smoothed by 0.1 eV, has peaks of 0.38 at 6.0 eV, 1.6 at 8.1 eV and 3.6 at 10.4 eV.", "Spin–orbit coupling, which is left out, narrows the band gap by 0.09 eV, and may move the onsets by as much.", "The onsets share the error of HSE06's gap. In our tests on crystals other than halides to which it gave 4 to 6 eV, HSE06 missed 14 measured band gaps by 0.4 eV on average, nearly always too narrow, and 28 edges of absorption by as much, either way."]}, "run_times": {"this_property": ["HSE06 single point with band energies (36 atoms, 16 k-points, bands at 2 k-points): 36 s on 16 vCPUs (AMD EPYC).", "r²SCAN single point with independent-particle optics (36 atoms, 50 k-points, 295 bands, k·p interpolation between the k-points): 2.9 min on 4 vCPUs (AMD EPYC).", "r²SCAN single point with independent-particle optics (36 atoms, 50 k-points, 1 k-point for the optics, 90 empty bands): 49 s on 4 vCPUs (AMD EPYC).", "Together these used 24 vCPU-minutes."]}}